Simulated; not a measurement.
{"formula": "MnPd2Zn", "space_group": "Pmmm", "property": "plasma frequency and Fermi velocity", "method": {"name": "r²SCAN", "program": "The DFT code and BoltzTraP2 26.3.1", "known_error": "In our tests on 28 metals, its plasma frequencies missed the measured ones by 13% in the median and were mostly too high, most of all in the magnets Fe and FeSn, at 1.7 and 2.6 times the measured."}, "notes": ["BoltzTraP2 interpolated the bands from 287 irreducible k-points. The sums over the Fermi surface are at 300 K, without spin–orbit coupling. The plasma frequency is Drude's, unscreened. All electrons are taken to have one mean free path λ, which isn't calculated. Correlations that make electrons heavier are left out.", "These are the figures of the magnetic order that is given, and can change much with that order.", "The remaining notes are on the crystal's structure and ground state.", "r²SCAN can give a metal moments that are too large, or that the real one lacks, and can choose the wrong order."], "caution": "The crystal's structure or ground state is in some doubt; see the notes after the results.", "values": {"plasma_frequency_eV": 3.91, "rms_fermi_velocity_1e5_m_per_s": 6.2, "resistivity_times_mean_free_path_1e-16_ohm_m2": 21.9, "lowest_plasma_frequency_eV": 3.38, "highest_plasma_frequency_eV": 4.39, "resistivity_times_mean_free_path_along_best_axis_1e-16_ohm_m2": 17.8, "resistivity_times_mean_free_path_along_worst_axis_1e-16_ohm_m2": 27.9}, "structure": {"cell": {"a": 2.873, "b": 3.472, "c": 5.756}, "sites": [["Mn", "1a", 0, 0, 0], ["Pd", "2t", 0.5, 0.5, 0.2534], ["Zn", "1c", 0, 0, 0.5]], "relaxed_in": "r²SCAN", "starting_structure": "a calculated one from the Alexandria database"}, "ground_state": {"method": "r²SCAN", "program": "dft", "energy_above_hull_meV_per_atom": 8, "magnetic_order": "antiferromagnetic"}, "notes_on_the_results": {"notes": ["The plasma frequency is 4.39 eV along b, 3.89 along c and 3.38 along a, with a root mean square of 3.91. On their own k-mesh, these sums have 0.22 states per eV and atom at the Fermi level.", "The resistivity times λ is 17.8 × 10⁻¹⁶ Ω m² along b, 22.3 along c and 27.9 along a, with a harmonic mean of 21.9.", "The remaining notes are on the crystal's structure and ground state.", "The crystal's relaxation began in space group P4/mmm with 4 atoms in the primitive cell, and didn't keep that symmetry.", "Against the structure on which the magnetic orders were first compared, the lowest one's relaxation strains the crystal by up to 9.9%."]}, "run_times": {"this_property": ["r²SCAN single point with band energies, 3 runs (8 atoms, 1,792 k-points, spin-polarised): from 29 s (bands at 287 k-points) to 31 s (bands at 125 k-points) on 16 vCPUs (AMD EPYC), summing to 90 s.", "BoltzTraP2, band interpolation and Boltzmann transport, 2 runs (8 atoms): 15 s (10 bands, 287 irreducible k-points) and 16 s (8 bands, 125 irreducible k-points) on 4 vCPUs (AMD EPYC).", "Together these used 26 vCPU-minutes."]}}